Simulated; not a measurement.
{"series": "CHCHCH* + O* → CHCHC* + OH*, on the clean faces of conductors", "what_changes": "the face", "about": "These values are gathered from the members' own records, and the series may have further members that aren't given here. A pair of members is compared in the methods that have both. The methods disagree on it if two put it in opposite orders, each by more than any stated margin, and it's otherwise too close to tell if one is within that margin. Signs are counted likewise. A percentage is null where the mean size is within the margin. Agreement between methods doesn't show that they're right.", "quantities": [{"quantity": "the reaction's energy, in eV", "methods_and_checks": ["Plane-wave PAW DFT. rev-vdW-DF2 made the structures and vibrations, from starts that learned potentials proposed, and r²SCAN+rVV10, optB88-vdW and RPBE are single points on those structures. optB88-vdW is close kin to rev-vdW-DF2, so their agreement shows little, and RPBE has no dispersion, so it binds large fragments too weakly. A star marks what is adsorbed. Each fragment is alone in its cell on a clean face, where a film that grows is crowded and rough. Energies are electronic, with no zero-point energy unless they say so. Against 9 binding energies of H, O and small molecules on Ru, Rh and Ir, derived from measurements, the mean absolute error was 0.33 eV (29% of the mean size) in rev-vdW-DF2, 0.49 (43%) in r²SCAN+rVV10, 0.33 (29%) in optB88-vdW and 0.29 (25%) in RPBE. In rev-vdW-DF2, all of them were too strong. RPBE's error is mostly that of NH₃ and two alkanes, which it binds too weakly or not at all. In rev-vdW-DF2, 7 differences between them of over 0.2 eV (0.61 on average) were 25% off, and 100% had the right sign. So rev-vdW-DF2 missed our pass mark (0.2 eV and 25%, with differences under 50% off and 85% right in sign). Trends between faces are barely tested. No measured case had a halogen, a precursor or a large ligand, or was on Mo or a compound."], "members": [{"member": "Rh(100)", "rev-vdW-DF2": 0.24, "r²SCAN+rVV10": 0.2, "optB88-vdW": 0.3, "RPBE": 0.15}, {"member": "Rh(211)", "rev-vdW-DF2": -0.64, "r²SCAN+rVV10": -0.72, "optB88-vdW": -0.6, "RPBE": -0.72}], "agreement": {"margin": 0.05, "all methods but RPBE": {"on_each_member's_sign": {"agree": 2, "disagree": 0}, "on_each_pair's_order": {"agree": 1, "disagree": 0}}, "all methods": {"on_each_member's_sign": {"agree": 2, "disagree": 0}, "on_each_pair's_order": {"agree": 1, "disagree": 0}}, "r²SCAN+rVV10 against rev-vdW-DF2": {"on_each_member's_sign": {"agree": 2, "disagree": 0}, "on_each_pair's_order": {"agree": 1, "disagree": 0}, "mean_difference": -0.06, "mean_absolute_difference_as_percent_of_the_mean_size": 13.6, "mean_absolute_difference_in_changes_between_members_as_percent_of_their_mean_size": 4.5}, "optB88-vdW against rev-vdW-DF2": {"on_each_member's_sign": {"agree": 2, "disagree": 0}, "on_each_pair's_order": {"agree": 1, "disagree": 0}, "mean_difference": 0.05, "mean_absolute_difference_as_percent_of_the_mean_size": 11.4, "mean_absolute_difference_in_changes_between_members_as_percent_of_their_mean_size": 2.3}, "RPBE against rev-vdW-DF2": {"on_each_member's_sign": {"agree": 2, "disagree": 0}, "on_each_pair's_order": {"agree": 1, "disagree": 0}, "mean_difference": -0.085, "mean_absolute_difference_as_percent_of_the_mean_size": 19.3, "mean_absolute_difference_in_changes_between_members_as_percent_of_their_mean_size": 1.1}}}, {"quantity": "the barrier, as the rise from the reactants to the highest of them, the top and the products, in eV", "methods_and_checks": ["Plane-wave PAW DFT. rev-vdW-DF2 made the structures and vibrations, from starts that learned potentials proposed, and r²SCAN+rVV10, optB88-vdW and RPBE are single points on those structures. optB88-vdW is close kin to rev-vdW-DF2, so their agreement shows little, and RPBE has no dispersion, so it binds large fragments too weakly. A star marks what is adsorbed. Each fragment is alone in its cell on a clean face, where a film that grows is crowded and rough. Energies are electronic, with no zero-point energy unless they say so. Against 15 barriers of small molecules on Ru, Rh, Ir and NiAl, derived from measurements (three are those of functionals that match molecular beams, one of them RPBE), the mean absolute error was 0.41 eV (46% of the mean size) in rev-vdW-DF2, 0.50 (55%) in r²SCAN+rVV10, 0.35 (39%) in optB88-vdW and 0.16 (18%) in RPBE. On average rev-vdW-DF2 put the 7 from the gas 0.56 eV (77%) too low, the 5 splittings on the surface 0.29 eV (31%) too low and the 3 recombinations 0.28 eV (22%) too high. In rev-vdW-DF2, 29 differences between them of over 0.2 eV (0.87 on average) were 58% off, and 86% had the right sign. So rev-vdW-DF2 missed our pass mark (0.2 eV and 25%, with differences under 50% off and 85% right in sign). RPBE met it. Trends between faces are barely tested. No measured case had a halogen, a precursor or a large ligand, or was on Mo or a silicide."], "members": [{"member": "Rh(100)", "rev-vdW-DF2": 0.8, "r²SCAN+rVV10": 0.87, "optB88-vdW": 0.84, "RPBE": 0.8}, {"member": "Rh(211)", "rev-vdW-DF2": 1.06, "r²SCAN+rVV10": 1.16, "optB88-vdW": 1.13, "RPBE": 1.21}], "agreement": {"margin": 0.05, "all methods but RPBE": {"on_each_member's_sign": {"agree": 2, "disagree": 0}, "on_each_pair's_order": {"agree": 1, "disagree": 0}}, "all methods": {"on_each_member's_sign": {"agree": 2, "disagree": 0}, "on_each_pair's_order": {"agree": 1, "disagree": 0}}, "r²SCAN+rVV10 against rev-vdW-DF2": {"on_each_member's_sign": {"agree": 2, "disagree": 0}, "on_each_pair's_order": {"agree": 1, "disagree": 0}, "mean_difference": 0.085, "mean_absolute_difference_as_percent_of_the_mean_size": 9.1, "mean_absolute_difference_in_changes_between_members_as_percent_of_their_mean_size": 11.5}, "optB88-vdW against rev-vdW-DF2": {"on_each_member's_sign": {"agree": 2, "disagree": 0}, "on_each_pair's_order": {"agree": 1, "disagree": 0}, "mean_difference": 0.055, "mean_absolute_difference_as_percent_of_the_mean_size": 5.9, "mean_absolute_difference_in_changes_between_members_as_percent_of_their_mean_size": 11.5}, "RPBE against rev-vdW-DF2": {"on_each_member's_sign": {"agree": 2, "disagree": 0}, "on_each_pair's_order": {"agree": 1, "disagree": 0}, "mean_difference": 0.075, "mean_absolute_difference_as_percent_of_the_mean_size": 8.1, "mean_absolute_difference_in_changes_between_members_as_percent_of_their_mean_size": 57.7}}}]}